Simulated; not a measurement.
{"formula": "K2Cd3Te4", "space_group": "Pnma", "property": "electric field gradients and quadrupole couplings", "method": {"name": "r²SCAN+rVV10", "program": "dft", "known_error": "In our tests on 74 crystals, 83 quadrupole couplings of various elements lay typically 10% from the measured ones, and within 25% four times in five, though small ones can be far off."}, "notes": ["The gradients are for atoms at rest. Vzz is the tensor's principal value of largest size. A coupling is the size of eQVzz/h, for the isotope's tabulated quadrupole moment Q (Stone, IAEA, INDC(NDS)-0833, 2021). A site's number counts its element's sites in the structure's order.", "Spin–orbit coupling is left out, which can move the gradients at and beside Te. In our tests it moved some heavy elements' by next to nothing, and Bi's in Bi₂Se₃ by over half.", "The remaining notes are on the crystal's structure and ground state.", "The gap in r²SCAN+rVV10 is typically 20 to 30% too narrow, by our tests.", "With spin–orbit coupling a gap in r²SCAN+rVV10 is usually too narrow, so it needn't be nearer the real one than the gap without."], "caution": "Some of these results are doubtful; see the notes after them.", "values": {"sites": {"K1": {"Vzz_1e21_V_per_m2": 1.03, "asymmetry": 0.61, "Vzz_axis": "at 71° to its shortest bond (to Te)", "isotope": "39K", "quadrupole_coupling_size_MHz": 1.5, "highest_NQR_line_MHz": 0.794}, "K2": {"Vzz_1e21_V_per_m2": 0.85, "asymmetry": 0.91, "Vzz_axis": "at 66° to its shortest bond (to Te)", "isotope": "39K", "quadrupole_coupling_size_MHz": 1.23, "highest_NQR_line_MHz": 0.697}, "Cd1": {"Vzz_1e21_V_per_m2": -8.36, "asymmetry": 0.52}, "Cd2": {"Vzz_1e21_V_per_m2": -7.08, "asymmetry": 0.6}, "Te1": {"Vzz_1e21_V_per_m2": -11.5, "asymmetry": 0.64}, "Te2": {"Vzz_1e21_V_per_m2": 14.4, "asymmetry": 0.54}, "Te3": {"Vzz_1e21_V_per_m2": 9.98, "asymmetry": 0.43}}}, "structure": {"cell": {"a": 15.122, "b": 11.254, "c": 7.33}, "sites": [["K", "4a", 0, 0, 0], ["K", "4c", 0.0335, 0.25, 0.4758], ["Cd", "4c", 0.2985, 0.25, 0.7272], ["Cd", "8d", 0.2436, 0.0969, 0.1567], ["Te", "4c", 0.1346, 0.25, 0.9178], ["Te", "4c", 0.3571, 0.25, 0.3666], ["Te", "8d", 0.1315, 0.5306, 0.3872]], "relaxed_in": "r²SCAN+rVV10", "starting_structure": "a calculated one from the Materials Project"}, "ground_state": {"method": "r²SCAN+rVV10", "program": "dft", "energy_above_hull_meV_per_atom": 0, "magnetic_order": "none"}, "notes_on_the_results": {"notes": ["Where the asymmetry is near 1, Vzz's sign and axis say little.", "The remaining notes are on the crystal's structure and ground state.", "The ground state's band edges weren't searched for again with spin–orbit coupling, so its gap with that may be too wide."]}, "run_times": {"this_property": ["r²SCAN+rVV10 single point with electric field gradients (36 atoms, 36 k-points): 50 s on 16 vCPUs (Intel Xeon)."]}}